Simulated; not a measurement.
{"formula": "La2CuZn3Ga4", "space_group": "P-4m2", "property": "orbital make-up of the electronic states", "method": {"name": "r²SCAN, with Löwdin's projections of the states", "program": "our DFT code", "known_error": "In our tests on 61 crystals, our DFT code and VASP agreed within 0.05 eV on a centre and 1 point on a share nine times in ten, but another choice of orbitals often changes a share by 10 to 60% of itself, and typically moves a centre by 0.1 eV, or by 0.3 for an early metal's d and 0.7 for a metal's p."}, "notes": ["Our DFT code projects the states on free atoms' orbitals, made orthogonal by Löwdin's method, and our own script averages over energy, so counts and shares are approximate.", "A shell's centre is the mean energy of the middle 80% of its filled states, over all its element's atoms, and its marks are the means around their 10% and 90% points. Its count includes its share of the bonds, so a formally empty shell has one too.", "In our tests against measurement (in arXiv:1505.05245 and arXiv:2007.11150), r²SCAN put the d states of Zn and Cd 1.6 to 3.2 eV too high.", "Energies are from the Fermi level, and states are counted down to −12 eV, or −17 for La 5d, Zn 3d, Ga 4s and Ga 4p. A shell may have gaps between its marks, so its centre is a mean and needn't be a level. Weight in a distant band can pull a mark far out, and the centre too.", "Densities of states are of both spins, and are converged to about 5%, except beside narrow peaks and in dips. Those at the Fermi level are averaged over about 0.1 eV, so beside a steep edge they take in its tail.", "The rest of the states lies in shells that aren't named, such as most elements' outer s, or in no orbital, as between the atoms. Most metals' empty p shells aren't projected on, so their neighbours' counts and shares take in part of that weight.", "The d shell of La is wide enough to take in part of the neighbours' states, so its weight in the filled states and at the Fermi level can be too high.", "The f shell of La is empty in the free atom, so its count is mixed in from other states, and its weight in the filled states and at the Fermi level depends much on the projection."], "values": {"filled_shells": {"La 5d": {"electrons_per_atom": 2.4, "centre_eV": -2.21, "lower_mark_eV": -6.9, "upper_mark_eV": -0.3}, "La 4f": {"electrons_per_atom": 0.2, "centre_eV": -1.61, "lower_mark_eV": -5.0, "upper_mark_eV": -0.2}, "Cu 3d": {"electrons_per_atom": 9.7, "centre_eV": -3.03, "lower_mark_eV": -3.6, "upper_mark_eV": -2.2}, "Zn 3d": {"electrons_per_atom": 9.9, "centre_eV": -7.52, "lower_mark_eV": -7.9, "upper_mark_eV": -7.1}, "Ga 4s": {"electrons_per_atom": 1.3, "centre_eV": -6.36, "lower_mark_eV": -8.9, "upper_mark_eV": -2.3}, "Ga 4p": {"electrons_per_atom": 2.6, "centre_eV": -2.57, "lower_mark_eV": -6.9, "upper_mark_eV": -0.6}}, "states_at_the_fermi_level_per_eV_per_atom": 0.34, "mean_states_per_eV_per_atom_in_ranges_from_the_fermi_level": {"−1.5 to 0 eV": 0.52, "−0.3 to 0 eV": 0.38, "0 to 0.3 eV": 0.33, "0 to 1.5 eV": 0.29}, "shares_at_the_fermi_level_percent": {"Ga 4p": 40, "La 5d": 37, "La 4f": 5, "Ga 4s": 4, "Cu 3d": 4, "Zn 3d": 1, "the rest": 9}, "states_at_the_fermi_level_per_eV_per_atom_of_its_element": {"La 5d": 0.63, "La 4f": 0.084, "Cu 3d": 0.12, "Zn 3d": 0.015, "Ga 4s": 0.038, "Ga 4p": 0.34}}, "structure": {"cell": {"a": 4.292, "c": 10.424}, "sites": [["La", "2g", 0, 0.5, 0.2444], ["Cu", "1a", 0, 0, 0], ["Zn", "1b", 0.5, 0.5, 0], ["Zn", "2g", 0, 0.5, 0.6365], ["Ga", "1c", 0.5, 0.5, 0.5], ["Ga", "1d", 0, 0, 0.5], ["Ga", "2g", 0, 0.5, 0.8758]], "relaxed_in": "r²SCAN", "starting_structure": "a calculated one from the Alexandria database"}, "ground_state": {"method": "r²SCAN", "program": "our DFT code", "energy_above_hull_meV_per_atom": 22, "magnetic_order": "none"}, "notes_on_the_results": {"notes": ["Within 1.5 eV of the Fermi level the density of states, per eV and atom and averaged over about 0.1 eV, is highest (0.71) at −0.70 eV. Within 1.5 eV of the Fermi level it is lowest (0.12) at +1.05 eV."]}, "run_times": {"this_property": ["Our DFT code, r²SCAN single point with density of states (10 atoms, 256 k-points, 1,575-point k-mesh for the density of states): 35 s on 16 vCPUs (AMD EPYC)."]}}